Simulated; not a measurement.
{"formula": "CeC2", "space_group": "I4/mmm", "property": "plasma frequency and Fermi velocity", "method": {"name": "r²SCAN", "program": "The DFT code and BoltzTraP2 26.3.1", "known_error": "In our tests on 28 metals, its plasma frequencies missed the measured ones by 13% in the median and were mostly too high, most of all in the magnets Fe and FeSn, at 1.7 and 2.6 times the measured."}, "notes": ["BoltzTraP2 interpolated the bands from 495 irreducible k-points. The sums over the Fermi surface are at 300 K, without spin–orbit coupling. The plasma frequency is Drude's, unscreened. All electrons are taken to have one mean free path λ, which isn't calculated. Correlations that make electrons heavier are left out.", "These are the figures of the magnetic order that is given, and can change much with that order.", "Where Ce's 4f states lie at the Fermi level, their correlation can make the real velocity and plasma frequency far lower.", "The remaining notes are on the crystal's structure and ground state.", "r²SCAN leaves the 4f electron of trivalent Ce at the Fermi level, which can make an insulator a metal. A partly filled 4f shell has several states in r²SCAN, and a calculation can end in one that is up to 0.1 eV per atom above the lowest.", "r²SCAN can give a metal moments that are too large, or that the real one lacks, and can choose the wrong order."], "structure": {"cell": {"a": 3.812, "c": 6.394}, "sites": [["Ce", "2a", 0, 0, 0], ["C", "4e", 0, 0, 0.3984]], "relaxed_in": "r²SCAN", "starting_structure": "a measured one from the Crystallography Open Database"}, "values": {"plasma_frequency_eV": 3.16, "rms_fermi_velocity_1e5_m_per_s": 3.12, "resistivity_times_mean_free_path_1e-16_ohm_m2": 18.5, "lowest_plasma_frequency_eV": 2.5, "highest_plasma_frequency_eV": 4.18, "resistivity_times_mean_free_path_along_best_axis_1e-16_ohm_m2": 11.5, "resistivity_times_mean_free_path_along_worst_axis_1e-16_ohm_m2": 26.7}, "ground_state": {"method": "r²SCAN", "program": "dft", "energy_above_hull_meV_per_atom": 0, "magnetic_order": "antiferromagnetic"}, "notes_on_the_results": {"notes": ["The plasma frequency is 2.50 eV in the ab plane and 4.18 along c, with a root mean square of 3.16. On their own k-mesh, these sums have 0.61 states per eV and atom at the Fermi level.", "The resistivity times λ is 26.7 × 10⁻¹⁶ Ω m² in the ab plane and 11.5 along c, with a harmonic mean of 18.5."]}, "run_times": {"this_property": ["r²SCAN single point with band energies, 5 runs (6 atoms, 2,304 k-points, spin-polarised): from 20 s (bands at 84 k-points) to 28 s (bands at 495 k-points) on 16 vCPUs (AMD EPYC), summing to 2.0 min.", "BoltzTraP2, band interpolation and Boltzmann transport, 3 runs (6 atoms, 10 bands): from 4 s (84 irreducible k-points) to 7 s (495 irreducible k-points) on 4 vCPUs (Intel Xeon), summing to 16 s.", "Together these used 33 vCPU-minutes."]}}